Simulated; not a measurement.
{"formula": "BaSnAs2", "space_group": "I-42d", "property": "Bader charges", "method": {"name": "r²SCAN+rVV10, with Bader's analysis of the density", "program": "our DFT code", "known_error": "In our tests on over 100 crystals, our DFT code's and VASP's mean charges of an element differed by 0.01 e in the median, and by about 0.3 e at most, in perchlorates, where our DFT code's match a calculation with all the electrons."}, "notes": ["A Bader charge is not an oxidation state: in a salt it's usually smaller, and in an alloy it also counts how the atoms share the space.", "Our own script averages the atoms' charges, and gives any maximum of the density on a bond between two like atoms of a non-metal or metalloid to those atoms.", "The values leave out spin–orbit coupling."], "caution": "The crystal's structure or ground state is in some doubt; see the notes after the results.", "structure": {"cell": {"a": 7.686, "c": 8.42}, "sites": [["Ba", "4a", 0, 0, 0], ["Sn", "4b", 0, 0, 0.5], ["As", "8d", 0.3195, 0.25, 0.125]], "relaxed_in": "r²SCAN+rVV10", "starting_structure": "a calculated one from the Alexandria database"}, "values": {"mean_charges_e": {"Ba": 1.38, "Sn": 0.76, "As": -1.07}, "mean_basin_volumes_Å3": {"Ba": 29.5, "Sn": 24.2, "As": 35.4}}, "ground_state": {"method": "r²SCAN+rVV10", "program": "our DFT code", "energy_above_hull_meV_per_atom": 51, "magnetic_order": "none"}, "notes_on_the_results": {"notes": ["The remaining notes are on the crystal's structure and ground state.", "Another structure of this formula, one from Alexandria in space group C2/c, lies 44 meV per atom below the crystal.", "At its size, the gap in r²SCAN+rVV10 is typically 20 to 40% too narrow, by our tests, and can be under half the real one."]}, "run_times": {"this_property": ["Our DFT code, r²SCAN+rVV10 single point with Bader charges (8 atoms, 192 k-points): 34 s on 4 vCPUs (Intel Xeon)."]}}